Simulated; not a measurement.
{"formula": "Sc5Si3", "space_group": "P6_3/mcm", "property": "relaxed structure and ground state", "method": {"name": "vdW-DF2", "program": "VASP 6.6.1", "in_general": "The crystal is relaxed with density functional theory in VASP, a plane-wave PAW code, using vdW-DF2, a nonlocal van der Waals functional, with spin. DFT starts from a learned potential's guess (PET-MAD or PET-OMat) where that lies near the starting structure, and from the starting structure too where the guess goes far. A few collinear magnetic orders are tried wherever a moment survives, and the relaxation keeps the starting symmetry unless such an order lowers it. All this is at 0 K, for perfectly ordered crystals, without zero-point energy, spin–orbit coupling or a Hubbard U. VASP gives the energies, forces and stresses, and our own optimiser moves the atoms and the cell, with the stress corrected for the finite cutoff."}, "structure": {"cell": {"a": 7.972, "c": 5.932}, "sites": [["Sc", "4d", "1/3", "2/3", 0], ["Sc", "6g", 0.2406, 0, 0.25], ["Si", "6g", 0.6071, 0, 0.25]], "relaxed_in": "vdW-DF2", "starting_structure": "a calculated one from the Materials Project", "before_relaxation": {"space_group": "P6_3/mcm", "cell": {"a": 7.895, "c": 5.845}, "sites": [["Sc", "4d", "1/3", "2/3", 0], ["Sc", "6g", 0.2415, 0, 0.25], ["Si", "6g", 0.6053, 0, 0.25]]}}, "values": {"volume_Å3_per_atom": 20.41, "density_g_per_cm3": 3.14, "formation_energy_eV_per_atom": -0.622, "band_gap_eV": 0.0, "magnetic_order": "none"}, "notes_on_the_results": {"notes": ["Relaxed Sc₅Si₃: space group P6_3/mcm, 16 atoms in the primitive cell, 20.41 Å³ per atom, 3.14 g/cm³", "Neighbours: Sc1 has 6 Si at 2.87 Å and 8 Sc (2 at 2.97 and 6 at 3.43 Å). Sc2 has 5 Si (2 at 2.74, 1 at 2.92 and 2 at 3.20 Å) and 10 Sc (2 at 3.32, 4 at 3.43 and 4 at 3.53 Å). Si has 9 Sc at 2.74 to 3.20 Å. The shortest Si–Si distance is 3.42 Å.", "Formation energy: −0.622 eV per atom, from hcp Sc (space group P6_3/mmc) and Si (space group Fd-3m).", "Magnetism: no moments. No lower state came from starting with parallel spins.", "Band gap (vdW-DF2): none, so it is a metal. The density of states at the Fermi level, averaged over about 0.1 eV, is 0.63 per eV per atom."]}, "run_times": {"this_calculation": ["VASP, vdW-DF2 single point, 4 runs (16 atoms): from 60 s (96 k-points, light settings) to 4.0 min (175 k-points) on 32 vCPUs (AMD EPYC), summing to 9.8 min.", "The learned potential PET-OMat, finite-difference Hessian to precondition DFT's relaxation (16 atoms): 8 s on 4 vCPUs (AMD EPYC).", "VASP, vdW-DF2 relaxation (16 atoms, 80 k-points, 4 steps): 4.4 min on 32 vCPUs (AMD EPYC).", "VASP, vdW-DF2 single point with band energies (16 atoms, 175 k-points, bands at 64 k-points): 6.5 min on 32 vCPUs (AMD EPYC).", "Together these used 11 vCPU-hours."]}}